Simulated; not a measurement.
{"formula": "C16H8N4O4", "space_group": "P-1", "property": "Bader charges", "method": {"name": "r²SCAN+rVV10, with Bader's analysis of the density", "program": "our DFT code", "known_error": "In our tests on over 100 crystals, our DFT code's and VASP's mean charges of an element differed by 0.01 e in the median, and by about 0.3 e at most, in perchlorates, where our DFT code's match a calculation with all the electrons."}, "notes": ["Sites are numbered by element in the order of the structure's list, and are given only where an element's atoms differ by 0.05 e or more.", "A Bader charge is not an oxidation state: in a salt it's usually smaller, and in an alloy it also counts how the atoms share the space.", "Our own script averages the atoms' charges, and gives any maximum of the density on a bond between two like atoms of a non-metal or metalloid to those atoms.", "The remaining notes are on the crystal's structure and ground state.", "In a crystal of molecules, the gap in r²SCAN+rVV10 was typically 35 to 45% narrower than by G₀W₀ in our tests."], "structure": {"cell": {"a": 7.084, "b": 9.534, "c": 10.722, "alpha": 63.5, "beta": 70.54, "gamma": 77.58}, "sites": [["C", "2i", 0.1593, 0.0242, 0.2474], ["C", "2i", 0.1655, 0.1186, 0.1017], ["C", "2i", 0.1769, 0.0925, 0.3319], ["C", "2i", 0.1979, 0.2544, 0.2699], ["C", "2i", 0.2057, 0.3377, 0.1222], ["C", "2i", 0.2185, 0.3354, 0.3502], ["C", "2i", 0.2334, 0.3296, 0.561], ["C", "2i", 0.2414, 0.2262, 0.7144], ["C", "2i", 0.2404, 0.5026, 0.0526], ["C", "2i", 0.2482, 0.4974, 0.2815], ["C", "2i", 0.253, 0.4933, 0.4944], ["C", "2i", 0.2627, 0.5784, 0.5819], ["C", "2i", 0.2648, 0.5822, 0.1283], ["C", "2i", 0.2966, 0.7316, 0.8361], ["C", "2i", 0.309, 0.7397, 0.0523], ["C", "2i", 0.3251, 0.8148, 0.9056], ["H", "2i", 0.1405, 0.8998, 0.2918], ["H", "2i", 0.1483, 0.0695, 0.0326], ["H", "2i", 0.177, 0.0237, 0.444], ["H", "2i", 0.237, 0.5262, 0.8479], ["H", "2i", 0.3053, 0.78, 0.7216], ["H", "2i", 0.333, 0.7994, 0.1105], ["H", "2i", 0.3608, 0.936, 0.845], ["H", "2i", 0.5317, 0.2338, 0.64], ["O", "2i", 0.0931, 0.1685, 0.8082], ["O", "2i", 0.2066, 0.5016, 0.7163], ["O", "2i", 0.3237, 0.714, 0.5165], ["O", "2i", 0.4226, 0.1888, 0.7348], ["N", "2i", 0.1901, 0.2712, 0.0396], ["N", "2i", 0.2137, 0.2527, 0.4903], ["N", "2i", 0.2573, 0.5809, 0.9092], ["N", "2i", 0.2628, 0.5746, 0.3556]], "relaxed_in": "r²SCAN+rVV10", "starting_structure": "a measured one from the Crystallography Open Database"}, "values": {"mean_charges_e": {"C": 0.51, "H": 0.25, "O": -1.24, "N": -1.29}, "charges_of_unlike_sites_e": {"C1": -0.02, "C2": 0.57, "C3": -0.02, "C4": -0.01, "C5": 0.59, "C6": 0.56, "C7": 0.62, "C8": 1.76, "C9": 0.49, "C10": 0.59, "C11": 0.6, "C12": 1.77, "C13": 0.04, "C14": 0.49, "C15": 0.02, "C16": 0.04, "H1": 0.12, "H2": 0.13, "H3": 0.11, "H4": 0.58, "H5": 0.16, "H6": 0.13, "H7": 0.14, "H8": 0.66, "N1": -1.27, "N2": -1.25, "N3": -1.38, "N4": -1.25}, "mean_basin_volumes_Å3": {"C": 8.5, "H": 4.6, "O": 16.5, "N": 14.6}}, "ground_state": {"method": "r²SCAN+rVV10", "program": "our DFT code", "energy_above_hull_meV_per_atom": 221, "magnetic_order": "none"}, "notes_on_the_results": {"notes": ["The basins leave out 3% of the cell, where the density is under 0.001 electrons per bohr³."]}, "run_times": {"this_property": ["Our DFT code, r²SCAN+rVV10 single point with Bader charges (64 atoms, 80 k-points): 77 s on 16 vCPUs (Intel Xeon)."]}}